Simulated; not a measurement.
{"formula": "Fe4AuAl5", "space_group": "P4/mmm", "property": "orbital make-up of the electronic states", "method": {"name": "r²SCAN, with Löwdin's projections of the states", "program": "our DFT code", "known_error": "In our tests on 61 crystals, our DFT code and VASP agreed within 0.05 eV on a centre and 1 point on a share nine times in ten, but another choice of orbitals often changes a share by 10 to 60% of itself, and typically moves a centre by 0.1 eV, or by 0.3 for an early metal's d and 0.7 for a metal's p."}, "notes": ["Our DFT code projects the states on free atoms' orbitals, made orthogonal by Löwdin's method, and our own script averages over energy, so counts and shares are approximate.", "A shell's centre is the mean energy of the middle 80% of its filled states, over all its element's atoms, and its marks are the means around their 10% and 90% points. Its count includes its share of the bonds, so a formally empty shell has one too.", "Energies are from the Fermi level, and states are counted down to −12 eV, or −17 for Al 3p. A shell may have gaps between its marks, so its centre is a mean and needn't be a level. Weight in a distant band can pull a mark far out, and the centre too.", "Densities of states are of both spins, and are converged to about 5%, except beside narrow peaks and in dips. Those at the Fermi level are averaged over about 0.1 eV, so beside a steep edge they take in its tail.", "The rest of the states lies in shells that aren't named, such as most elements' outer s, or in no orbital, as between the atoms. Most metals' empty p shells aren't projected on, so their neighbours' counts and shares take in part of that weight.", "These states are calculated without spin–orbit coupling, which would split Au 5d.", "The remaining notes are on the crystal's structure and ground state.", "r²SCAN puts the magnetic metals Cr, Fe and Co too low in energy beside many of their compounds, so one that has been made can seem unstable, most of all where that element is among its competing phases.", "r²SCAN can give a metal moments that are too large, or that the real one lacks, and can choose the wrong order."], "values": {"filled_shells": {"Fe 3d": {"electrons_per_atom": 7.0, "centre_eV": -2.23, "lower_mark_eV": -4.3, "upper_mark_eV": -0.7}, "Au 5d": {"electrons_per_atom": 9.6, "centre_eV": -6.09, "lower_mark_eV": -7.8, "upper_mark_eV": -3.9}, "Al 3p": {"electrons_per_atom": 2.4, "centre_eV": -4.34, "lower_mark_eV": -8.4, "upper_mark_eV": -1.3}}, "states_at_the_fermi_level_per_eV_per_atom": 0.41, "mean_states_per_eV_per_atom_in_ranges_from_the_fermi_level": {"−1.5 to 0 eV": 0.78, "−0.3 to 0 eV": 0.4, "0 to 0.3 eV": 0.51, "0 to 1.5 eV": 0.51}, "shares_at_the_fermi_level_percent": {"Fe 3d": 70, "Al 3p": 17, "Au 5d": 1, "the rest": 12}, "states_at_the_fermi_level_per_eV_per_atom_of_its_element": {"Fe 3d": 0.72, "Au 5d": 0.057, "Al 3p": 0.14}}, "structure": {"cell": {"a": 3, "c": 14.44}, "sites": [["Fe", "2g", 0, 0, 0.2119], ["Fe", "2g", 0, 0, 0.4095], ["Au", "1a", 0, 0, 0], ["Al", "1d", 0.5, 0.5, 0.5], ["Al", "2h", 0.5, 0.5, 0.1211], ["Al", "2h", 0.5, 0.5, 0.3075]], "relaxed_in": "r²SCAN", "starting_structure": "a calculated one from the Alexandria database"}, "ground_state": {"method": "r²SCAN", "program": "our DFT code", "energy_above_hull_meV_per_atom": 87, "magnetic_order": "antiferromagnetic"}, "notes_on_the_results": {"notes": ["Within 1.5 eV of the Fermi level the density of states, per eV and atom and averaged over about 0.1 eV, is highest (1.11) at −0.80 eV. Within 1.5 eV of the Fermi level it is lowest (0.38) at the upper end of that range."]}, "run_times": {"this_property": ["Our DFT code, r²SCAN single point with density of states (20 atoms, 243 k-points, 1,280-point k-mesh for the density of states, spin-polarised): 46 s on 16 vCPUs (AMD EPYC)."]}}